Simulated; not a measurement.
{"material": "amorphous SiO₂/largely crystalline HfO₂ with an oxide layer of 75% Ra and 25% Dy", "family": "dipole layers between amorphous silica and largely crystalline hafnia", "design": {"dopant": "Ra", "codopant": "Dy", "share": 25}, "added_cations_1e14_per_cm2": {"Dy": 1.81, "Ra": 5.44}, "method": "Learned potentials made this structure. NEP89 quenched the two films, and PET-MAD relaxed them, and then, with every mass set to 25 u, melted the middle of the stack at 5000 K, held it at 3200 K for 4.5 ps, cooled it to 1400 K in 9 ps and then to 100 K, and relaxed it. r²SCAN in our DFT code at 500 eV (PAW, Γ point, dipole correction) then relaxed it for up to 12 steps, towards 0.12 eV/Å. Atoms tagged 0 stayed where the potentials put them, and those tagged 2 moved as one body. The undoped stacks' and crystalline oxides' values were calculated beforehand in our DFT code, with the same PAW files. A threshold shift is the vacuum step of a blank, which is the same stack with a layer of HfO₂, less this stack's. The learned potential is poor for open 4f shells, so it melted Y in place of Dy, and only the DFT relaxation tells the two apart. There Dy is trivalent, with its 4f electrons held in the core, so their levels are left out of the gap.", "check_against_measurements": "This method missed its check: for six elements, differences between mean shifts were 0.32 V off, where 0.25 was allowed and predicting no change gives 0.44. That supports a large change's direction, and not its size. The other quantities are unchecked. Measured with Dy alone, in other stacks: about −0.25 V from a 1 nm cap, of which an unknown share reached the interface (Van Elshocht et al., Journal of Vacuum Science and Technology B 27, 209, 2009). No measured shift was compared for Ra.", "limits": "There is no silicon channel, gate metal or fixed charge, and the layer was put at the interface by hand. The potentials have no explicit long-range electrostatics. PET-MAD's energies favour large dipoles more than r²SCAN's do, so it probably exaggerates differences between layers. The slab's free faces can set its gap. The melt's height is fixed by an assumed volume for each oxide, which the added thickness mostly repeats.", "note": "This is one small glass. Its step scatters from glass to glass by 0.6 to 1.2 V, depending on the layer, so only the mean of many is a prediction. A state's shares are as our DFT code divides it among the atoms, and another division would give other shares.", "caution": "Some of these results are doubtful; see the notes after them.", "zero_of_the_shifts": "The blank only adds HfO₂ to HfO₂, which should shift nothing, yet its vacuum step lies 0.26 ± 0.05 V from that of the stack with no layer, for an unknown cause. So the zero of these shifts is unsure by about that much, and those from the blank were mostly more negative than the measured ones.", "threshold_shift_of_all_cells_V": {"mean": -1.025, "standard_error": 0.08, "cells": 124, "mean_from_the_stack_with_no_layer": -0.768}, "r2SCAN": {"vacuum_step_hafnia_less_silica_eV": 0.726, "slab_gap_eV": 3.312, "highest_filled_state_shares": {"O": 0.88, "Si": 0.0, "Hf": 0.0, "Ra": 0.11, "Dy": 0.0}, "lowest_empty_state_shares": {"O": 0.7, "Si": 0.23, "Hf": 0.0, "Ra": 0.04, "Dy": 0.01}, "threshold_shift_V": -2.315, "largest_force_left_eV_per_angstrom": 1.685, "dopants": {"Dy": {"effective_coordination_number": 4.62, "oxygen_bond_angstrom": 2.236, "share_of_its_oxygens_on_Si": 0.89, "share_of_its_oxygens_on_Hf": 0.11}, "Ra": {"effective_coordination_number": 5.67, "oxygen_bond_angstrom": 2.8, "share_of_its_oxygens_on_Si": 0.42, "share_of_its_oxygens_on_Hf": 0.61}}, "Si_O_Si_bridges": 42, "oxygens_on_one_Si": 12, "O_O_bonds": 0}, "structure_from_the_learned_potentials": {"cell_angstrom": [10.5, 10.5, 30.0], "elements": "O Si O O Si O O O O O O O Si Si O O Si Si O O Si O O O O O O Si Si O Si Si O Si Si Si O Si O O O Si Si O O O O O Si Si O O Si Si O O O O O O Si O O O O Si O O O O Si O O O O Hf O O Hf O O O O O O O Hf O O O O O O Hf O O O O Hf O O O Hf Hf O O Hf Hf O O O O O O O O Hf O Hf O Hf Hf O Hf O Hf O Hf O Hf Hf O Hf O O Hf O Hf Hf O O Hf O Hf Ra Ra O O O Ra Ra Ra Ra O O O Dy O Dy O O", "tags": "11101010001001110000010010011111101100010101111100010010000101001011001012222211221111222121212211221211112221111112122212222121211121212221121111111111111111111", "positions_angstrom": [[6.054, 8.033, 16.899], [1.94, 7.324, 11.975], [10.168, 0.996, 11.183], [10.174, 3.996, 5.354], [6.136, 5.329, 10.91], [6.128, 1.006, 5.832], [2.369, 4.239, 10.502], [4.032, 7.667, 8.455], [0.287, 7.834, 7.67], [8.171, 8.088, 8.019], [0.732, 8.386, 15.461], [9.475, 1.37, 5.745], [5.433, 10.312, 6.726], [3.622, 3.751, 9.576], [0.88, 6.117, 11.565], [8.103, 10.04, 11.894], [9.619, 8.668, 8.42], [2.504, 10.096, 6.988], [2.319, 4.42, 5.732], [2.261, 8.677, 6.186], [0.765, 8.012, 6.125], [6.791, 6.631, 10.087], [1.303, 0.606, 6.615], [10.314, 9.224, 5.514], [7.17, 10.274, 14.397], [5.412, 8.695, 6.408], [7.575, 3.194, 5.656], [4.792, 7.99, 15.837], [0.829, 9.323, 14.201], [3.043, 6.634, 12.964], [4.234, 1.057, 10.652], [9.072, 10.474, 10.631], [10.247, 4.193, 9.973], [4.936, 7.294, 7.151], [4.508, 6.1, 13.52], [0.933, 4.549, 11.126], [6.409, 2.52, 7.958], [6.594, 1.3, 9.019], [6.242, 6.45, 7.598], [0.343, 3.614, 12.305], [8.523, 5.543, 8.578], [8.323, 0.197, 13.416], [10.264, 0.127, 6.399], [8.131, 1.051, 9.672], [5.218, 7.35, 14.366], [4.257, 9.932, 10.318], [3.584, 2.12, 9.552], [1.054, 8.378, 12.826], [9.132, 2.937, 6.062], [0.816, 5.0, 5.986], [6.099, 10.469, 8.209], [2.577, 7.943, 10.619], [6.217, 2.586, 6.333], [9.75, 4.507, 8.452], [0.353, 2.354, 19.649], [9.269, 3.171, 7.666], [0.504, 5.069, 7.584], [4.152, 6.164, 6.274], [0.719, 6.55, 5.422], [5.829, 1.49, 10.432], [3.755, 4.588, 6.505], [5.535, 6.076, 12.23], [2.544, 9.824, 8.58], [3.454, 4.271, 8.069], [9.818, 10.105, 13.886], [7.463, 6.754, 8.591], [7.325, 4.35, 11.357], [4.955, 4.484, 10.177], [3.888, 0.28, 6.585], [4.923, 3.544, 6.006], [3.397, 8.802, 9.504], [9.679, 10.195, 7.862], [1.73, 4.094, 20.934], [2.943, 2.349, 22.626], [0.217, 2.341, 22.821], [4.347, 7.591, 23.116], [2.975, 0.592, 24.577], [8.227, 0.593, 24.578], [8.658, 2.257, 20.248], [4.56, 0.503, 18.494], [0.211, 5.838, 22.825], [8.221, 4.092, 24.592], [3.226, 2.602, 19.216], [1.255, 0.422, 17.469], [3.698, 1.395, 12.089], [1.3, 3.91, 17.682], [9.594, 4.088, 23.116], [2.971, 4.09, 24.587], [0.536, 0.586, 24.636], [8.84, 2.303, 18.127], [2.934, 5.835, 22.629], [2.026, 0.059, 20.295], [8.184, 5.835, 22.631], [7.964, 5.723, 20.425], [8.194, 2.351, 22.631], [0.218, 9.336, 22.817], [4.441, 4.056, 21.025], [5.87, 8.956, 19.778], [1.685, 2.34, 24.209], [8.224, 7.589, 24.582], [8.754, 7.618, 20.858], [5.782, 7.595, 24.646], [4.894, 7.274, 18.531], [0.238, 2.12, 17.43], [6.953, 1.079, 20.039], [9.442, 4.159, 20.977], [4.347, 4.092, 23.116], [6.936, 2.344, 24.213], [5.463, 9.34, 22.824], [8.938, 5.902, 15.13], [9.295, 0.474, 21.012], [9.202, 5.54, 18.825], [7.084, 3.688, 20.202], [6.507, 6.279, 19.195], [4.337, 0.963, 21.041], [0.532, 7.589, 24.641], [3.573, 3.603, 17.621], [5.787, 0.592, 24.639], [9.599, 7.587, 23.113], [5.78, 4.092, 24.645], [5.414, 2.498, 19.948], [4.353, 0.594, 23.112], [2.972, 7.588, 24.584], [6.931, 5.841, 24.216], [5.468, 2.344, 22.823], [3.094, 5.585, 20.549], [5.46, 5.843, 22.83], [2.1, 1.998, 20.732], [2.941, 9.339, 22.628], [0.38, 4.571, 19.496], [7.73, 9.505, 20.471], [3.896, 5.421, 18.656], [1.684, 9.336, 24.208], [4.218, 9.521, 15.713], [8.193, 9.339, 22.629], [3.92, 9.675, 20.152], [0.53, 4.087, 24.642], [9.604, 0.588, 23.111], [6.934, 9.34, 24.21], [3.936, 7.5, 20.689], [3.31, 8.826, 18.399], [1.68, 5.836, 24.213], [1.425, 6.241, 19.563], [3.216, 0.099, 17.119], [8.029, 7.301, 13.407], [0.456, 8.738, 19.166], [1.769, 0.123, 14.208], [8.547, 9.508, 18.735], [3.892, 6.902, 16.604], [0.901, 5.827, 15.546], [7.035, 0.177, 17.169], [4.974, 2.042, 14.066], [7.47, 4.867, 16.934], [10.471, 2.494, 15.528], [9.572, 9.019, 10.019], [5.464, 3.131, 17.967], [0.446, 1.718, 13.625], [4.444, 4.72, 14.3], [8.826, 2.842, 11.317], [8.571, 1.81, 13.247], [3.398, 2.046, 16.311]]}, "structure_after_r2SCAN": {"cell_angstrom": [10.5, 10.5, 30.0], "elements": "O Si O O Si O O O O O O O Si Si O O Si Si O O Si O O O O O O Si Si O Si Si O Si Si Si O Si O O O Si Si O O O O O Si Si O O Si Si O O O O O O Si O O O O Si O O O O Si O O O O Hf O O Hf O O O O O O O Hf O O O O O O Hf O O O O Hf O O O Hf Hf O O Hf Hf O O O O O O O O Hf O Hf O Hf Hf O Hf O Hf O Hf O Hf Hf O Hf O O Hf O Hf Hf O O Hf O Hf Ra Ra O O O Ra Ra Ra Ra O O O Dy O Dy O O", "tags": "11101010001001110000010010011111101100010101111100010010000101001011001012222211221111222121212211221211112221111112122212222121211121212221121111111111111111111", "positions_angstrom": [[6.626, 8.066, 16.155], [2.069, 7.121, 11.848], [10.253, 1.182, 11.043], [10.174, 3.996, 5.354], [6.273, 5.154, 10.818], [6.128, 1.006, 5.832], [2.614, 4.21, 10.48], [4.032, 7.667, 8.455], [0.287, 7.834, 7.67], [8.171, 8.088, 8.019], [0.456, 8.027, 15.223], [9.475, 1.37, 5.745], [5.433, 10.312, 6.726], [3.767, 3.672, 9.502], [0.977, 6.049, 11.247], [8.254, 10.159, 11.748], [9.619, 8.668, 8.42], [2.504, 10.096, 6.988], [2.319, 4.42, 5.732], [2.261, 8.677, 6.186], [0.765, 8.012, 6.125], [6.797, 6.589, 10.089], [1.303, 0.606, 6.615], [10.314, 9.224, 5.514], [7.555, 9.93, 14.201], [5.412, 8.695, 6.408], [7.575, 3.194, 5.656], [5.212, 8.208, 15.327], [0.956, 9.003, 14.075], [3.112, 6.286, 12.787], [4.188, 1.013, 10.596], [9.139, 10.659, 10.484], [10.377, 4.113, 9.907], [4.936, 7.294, 7.151], [4.628, 6.016, 13.5], [1.124, 4.467, 10.953], [6.409, 2.52, 7.958], [6.594, 1.3, 9.019], [6.242, 6.45, 7.598], [0.766, 3.576, 12.236], [8.523, 5.543, 8.578], [8.671, 0.09, 13.304], [10.264, 0.127, 6.399], [8.127, 1.055, 9.533], [5.364, 7.517, 13.81], [4.289, 9.901, 10.285], [3.616, 2.051, 9.457], [1.129, 8.049, 12.718], [9.132, 2.937, 6.062], [0.816, 5.0, 5.986], [6.099, 10.469, 8.209], [2.672, 7.906, 10.586], [6.217, 2.586, 6.333], [9.75, 4.507, 8.452], [1.16, 2.482, 18.928], [9.269, 3.171, 7.666], [0.504, 5.069, 7.584], [4.152, 6.164, 6.274], [0.719, 6.55, 5.422], [5.791, 1.452, 10.445], [3.755, 4.588, 6.505], [5.599, 5.584, 12.205], [2.544, 9.824, 8.58], [3.454, 4.271, 8.069], [10.219, 10.048, 13.529], [7.463, 6.754, 8.591], [7.541, 4.261, 11.08], [5.166, 4.324, 9.961], [3.888, 0.28, 6.585], [4.923, 3.544, 6.006], [3.416, 8.794, 9.489], [9.679, 10.195, 7.862], [2.502, 4.183, 20.286], [3.734, 2.451, 21.932], [1.008, 2.442, 22.127], [5.138, 7.692, 22.422], [3.766, 0.694, 23.883], [9.018, 0.694, 23.883], [9.415, 2.358, 19.537], [5.37, 0.78, 17.964], [1.002, 5.939, 22.131], [9.012, 4.193, 23.898], [3.943, 2.848, 18.369], [1.901, 0.396, 16.876], [3.508, 1.299, 12.014], [1.992, 4.027, 16.884], [10.385, 4.189, 22.422], [3.762, 4.191, 23.893], [1.328, 0.687, 23.942], [9.633, 2.352, 17.377], [3.726, 5.936, 21.935], [2.844, 0.215, 19.491], [8.976, 5.937, 21.937], [8.813, 5.862, 19.707], [8.985, 2.453, 21.937], [1.009, 9.437, 22.123], [5.2, 4.066, 20.312], [6.658, 9.09, 19.104], [2.476, 2.442, 23.514], [9.015, 7.69, 23.888], [9.589, 7.699, 20.207], [6.574, 7.697, 23.952], [5.706, 7.425, 17.957], [1.031, 2.14, 16.768], [7.72, 1.193, 19.342], [10.207, 4.26, 20.266], [5.138, 4.193, 22.422], [7.727, 2.445, 23.519], [6.255, 9.442, 22.13], [9.132, 5.041, 13.756], [10.037, 0.607, 20.343], [10.06, 5.678, 18.109], [7.856, 3.782, 19.303], [7.351, 6.446, 18.527], [5.068, 1.133, 20.366], [1.324, 7.69, 23.947], [4.278, 3.882, 16.708], [6.578, 0.693, 23.945], [10.39, 7.688, 22.419], [6.571, 4.193, 23.951], [6.146, 2.568, 19.082], [5.144, 0.695, 22.418], [3.763, 7.69, 23.89], [7.722, 5.942, 23.522], [6.259, 2.446, 22.129], [3.901, 5.634, 19.868], [6.252, 5.945, 22.136], [2.993, 2.152, 19.98], [3.733, 9.44, 21.934], [1.18, 4.648, 18.78], [8.568, 9.587, 19.808], [4.772, 5.527, 17.984], [2.475, 9.437, 23.514], [4.858, 9.8, 15.213], [8.985, 9.44, 21.935], [4.623, 9.754, 19.64], [1.321, 4.189, 23.948], [10.395, 0.689, 22.417], [7.725, 9.442, 23.516], [4.765, 7.565, 20.079], [4.162, 9.011, 17.87], [2.471, 5.937, 23.518], [2.28, 6.275, 18.883], [3.908, 0.289, 16.737], [8.151, 7.238, 13.088], [1.181, 8.443, 17.945], [2.162, -0.449, 14.058], [9.384, 9.55, 18.111], [4.258, 7.238, 16.124], [1.085, 5.214, 14.559], [7.69, 0.203, 16.737], [5.606, 1.632, 13.802], [8.13, 4.753, 16.423], [11.469, 2.3, 14.774], [9.67, 9.138, 9.975], [6.14, 3.234, 17.055], [1.387, 1.25, 13.008], [4.553, 4.801, 14.588], [9.13, 3.116, 11.872], [8.721, 1.712, 13.426], [3.966, 2.086, 15.691]]}, "notes_on_the_results": {"known_limit": "Where our DFT code holds a lanthanide's 4f shell in the core, it uses pslibrary's PAW files with an added f projector. That projector was set by agreement with VASP, so a repeat in VASP isn't wholly independent. "}, "run_times": ["melt and quench of 2 cells with the learned potential PET-MAD, 64 runs (161 atoms): 2,037 to 5,938 s each on 4 vCPUs (AMD EPYC, Intel Xeon).", "r²SCAN relaxation in our DFT code, 127 runs (161 atoms): 320 to 2,757 s each on 16 vCPUs (AMD EPYC, Intel Xeon).", "HSE06 single point in our DFT code, 4 runs (161 atoms): 553 to 1,303 s each on 16 vCPUs (AMD EPYC, Intel Xeon)."]}